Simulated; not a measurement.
{"material": "amorphous As₇S₆₉Se₂₄", "family": "selector and phase-change alloys", "design": {"base": "S", "second": "Se", "second_percent": 24, "third": "As", "third_percent": 7, "fourth": null, "fourth_percent": 0}, "nominal_atomic_percent": {"As": 7.0, "S": 69.0, "Se": 24.0}, "method": "A learned potential (a NEP) cooled 6 melts of about 100 atoms (starting temperature 1200 K) at 0.7 K/ps, under 0.3 GPa, and another, PET-MAD, annealed them. r²SCAN+rVV10 then relaxed each glass's atoms and volume at 0 K. The melts were cooled under a load, which was chosen to bring six trial glasses near their measured densities. So fast a quench leaves more disorder than a real glass has, and the composition may really crystallise or unmix. VASP then calculated the cells in r²SCAN+rVV10 at one k-point, without spin. A learned potential proposes how the ions follow a strain or a field, and directions in which it slides are pinned. That can leave one cell's modulus a fifth too high. The moduli are Voigt's averages, an upper bound. Neighbours are counted within 0.4 Å of the sum of their covalent radii but not across four-membered rings, and their means are over the atoms. The mean bond length averages each kind of bond's median. The formation energy is from the elements' crystals and molecules, with no correction. The electrons' responses are plain r²SCAN's. The spectrum is of independent electrons on a finer mesh, with the empty bands raised by HSE06's shift. Tauc's line is fitted where α is 100,000 to 400,000 per cm. The index is at 1550 nm, from that spectrum alone. The index leaves out the defects' absorption, below the Tauc gap or under 0.25 eV in r²SCAN. A nearly gapless cell's index can be a fifth from the others'.", "check_against_measurements": {"summary": "Against measurements on chalcogenide films and glasses, this method's mean error, and its root-mean-square error in a change, were: density 3% low and 4% (32 cases, and 1 with no value); Young's modulus 14% low and 20% (32 cases); index 7% high and 11% (18 cases); dielectric constant κ 4% high and 24% (8 cases, and 2 with no value); Tauc gap 22% low and 29% (27 cases). Over amorphous materials of all sorts, they were 1% high and 2% for 50 bond lengths, and 1% high and 13% for 53 coordination numbers. Between like materials the Tauc gap did no better than predicting no change. There were too few cases to judge dielectric constant κ. No formation energy or thermal conductivity was compared.", "properties": {"density": {"bar": "met", "least_change_taken_as_resolved": "10%"}, "Young's modulus": {"bar": "missed, with an error in a change of 20%, against a bar of 13% and 44% for predicting no change", "least_change_taken_as_resolved": "22%"}, "refractive index": {"bar": "missed, with an error in a change of 11%, against a bar of 3.5% and 22% for predicting no change", "least_change_taken_as_resolved": "13%"}, "mean bond length": {"bar": "missed, with an error in a change of 2.7% among films, against a bar of 2% and 22% for predicting no change", "least_change_taken_as_resolved": "4%"}, "mean coordination number": {"bar": "missed, with an error in a change of 13% (15% among films), against a bar of 10% and 69% for predicting no change", "least_change_taken_as_resolved": "17%"}}, "failed": {"Tauc gap, between like materials": "an error in a change of 29%, against a bar of 9% and 24% for predicting no change"}}, "remarks": ["Tauc's line is fitted to the cells' mean r²SCAN spectrum of independent electrons, raised by that much, where α is 100,000 to 400,000 cm⁻¹."], "density_g_per_cm3": {"mean": 2.715, "standard_error": 0.015, "cells": 6}, "youngs_modulus_gpa": {"mean": 10.426, "standard_error": 0.616, "cells": 5}, "refractive_index": {"mean": 2.217, "standard_error": 0.014, "cells": 4}, "static_dielectric_constant": {"mean": 5.34, "standard_error": 0.043, "cells": 3}, "tauc_gap_ev": {"mean": 2.105, "standard_error": 0.023, "cells": 4}, "mean_coordination": {"mean": 2.06, "standard_error": 0.007, "cells": 6}, "mean_bond_length_angstrom": {"mean": 2.172, "standard_error": 0.002, "cells": 6}, "formation_energy_ev_per_atom": {"mean": 0.08, "standard_error": 0.007, "cells": 6}, "neighbours": {"As": {"S": {"number": 2.452, "median_distance_angstrom": 2.284}, "Se": {"number": 0.571, "median_distance_angstrom": 2.428}}, "S": {"As": {"number": 0.249, "median_distance_angstrom": 2.284}, "S": {"number": 1.232, "median_distance_angstrom": 2.045}, "Se": {"number": 0.502, "median_distance_angstrom": 2.219}}, "Se": {"As": {"number": 0.167, "median_distance_angstrom": 2.428}, "S": {"number": 1.444, "median_distance_angstrom": 2.219}, "Se": {"number": 0.389, "median_distance_angstrom": 2.341}}}, "spectrum": {"note": "Near and below the gap it includes the defect states that so fast a quench leaves.", "photon_energy_ev": [1.1, 1.6, 2.1, 2.6, 3.1, 3.6, 4.1, 4.6, 5.1], "epsilon_2": [0.783, 0.259, 0.154, 0.742, 2.59, 4.329, 5.203, 5.944, 5.765]}, "notes_on_the_results": {"remarks": ["Cell 2 gave no response to a field. Its gap in r²SCAN is under 0.25 eV, which is too narrow for a finite field.", "Cell 2 gave no elastic constants. They came out unstable, which this method's noise can cause.", "HSE06's highest filled and lowest empty levels at Γ, which may be a defect's, lie 2.14, 0.03, 2.46, 2.50 eV apart in the cells. It puts the six levels on each side of the gap 0.65 eV further apart, on average, than r²SCAN does.", "The cells' own indices are 2.203, 2.250, 2.229, 2.185, and those cells' mean density is 2.702 g/cm³."]}, "run_times": ["melt and quench on a learned NEP in LAMMPS, and an anneal on PET-MAD-S 1.6, 6 runs (98 to 102 atoms): 838 to 1,431 s each on 4 vCPUs (AMD EPYC, Intel Xeon).", "r²SCAN+rVV10 relaxation in VASP, 6 runs (98 to 102 atoms): 552 to 5,567 s each on 16 vCPUs (AMD EPYC, Intel Xeon).", "r²SCAN response to a field in VASP, 3 runs (98 to 102 atoms): 1,099 to 1,894 s each on 16 vCPUs (AMD EPYC, Intel Xeon).", "r²SCAN+rVV10 force constants in VASP, 3 runs (98 to 102 atoms): 406 to 748 s each on 16 vCPUs (AMD EPYC, Intel Xeon).", "r²SCAN+rVV10 elastic constants in VASP, 5 runs (98 to 102 atoms): 676 to 1,121 s each on 16 vCPUs (AMD EPYC, Intel Xeon).", "HSE06 levels in VASP, 4 runs (98 to 102 atoms): 155 to 3,540 s each on 16 vCPUs (AMD EPYC, Intel Xeon).", "r²SCAN optical spectrum in VASP, 4 runs (98 to 102 atoms): 627 to 1,345 s each on 16 vCPUs (AMD EPYC).", "r²SCAN response to a field in VASP, with no result: 652 s on 16 vCPUs (Intel Xeon).", "r²SCAN+rVV10 elastic constants in VASP, with no result: 2,000 s on 16 vCPUs (Intel Xeon)."]}